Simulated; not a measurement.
{"formula": "La2Ru2Zn3", "space_group": "C2/m", "property": "optical response and colour of a metal", "method": {"name": "r²SCAN", "program": "dft", "known_error": "In our tests on 21 metals, its reflectance near 633 nm missed the measured one by 4 percentage points in the median, but by 19 to 28 in copper, TiN and AuAl₂, and in an earlier test by 38 in VN."}, "notes": ["The spectrum is that of independent particles, without local fields or spin–orbit coupling. The free electrons' damping isn't calculated, but taken as 0.1 eV. The transitions between bands are smeared by 0.1 eV, and their lifetimes, which would smooth peaks and dips, are left out.", "A reflectance is a flat surface's at normal incidence, and the colour is that of its mirror reflection in daylight. They and ε are means over polarisations. The film is free-standing and has that mean ε, and the sunlight is AM1.5G. The sphere is far smaller than the wavelength, and a value for a range is a mean over photon energy.", "r²SCAN misplaces the f levels of La, so the transitions from or to them are unreliable.", "The lowest plasmon is taken as the first energy at which ε₁ rises through zero with an ε₂ under 2, or under 5 if that zero is sharp. The strongest peak of energy loss can lie far higher. Over 8 eV ε₁ often grazes zero, so the plasmon can be many eV wide, and another zero could have counted. Its energy hasn't been tested against measurement."], "structure": {"cell": {"a": 9.889, "b": 4.046, "c": 7.662, "beta": 113.38}, "sites": [["La", "4i", 0.3649, 0, 0.2387], ["Ru", "4i", 0.3806, 0, 0.8], ["Zn", "2a", 0, 0, 0], ["Zn", "4i", 0.1558, 0, 0.4478]], "relaxed_in": "r²SCAN", "starting_structure": "a calculated one from the Open Quantum Materials Database"}, "values": {"unscreened_plasma_energy_of_free_electrons_eV": 2.83, "least_unscreened_plasma_energy_over_polarisations_eV": 2.09, "polarisation_of_plasmon_and_onset": "in the direction in which the crystal conducts best", "lowest_plasmon_eV": 12.44, "interband_onset_eV": null, "reflectance_percent": {"450 nm": 52, "550 nm": 50, "633 nm": 52, "650 nm": 52}, "permittivity_at_633_nm": {"ε1": 2.0, "ε2": 20}, "interband_ε2": {"0.5 eV": 66, "0.75 eV": 44, "1 eV": 33, "1.25 eV": 29, "1.5 eV": 25, "2 eV": 20, "3 eV": 15, "5 eV": 7.4}, "colour_CIELAB": {"L*": 77, "a*": 1, "b*": 0, "C*": 1}, "sunlight_absorbed_by_an_opaque_piece_percent": 43, "daylight_through_a_10_nm_film_percent": 24, "width_of_hyperbolic_range_eV": 0.0, "absorption_of_a_small_sphere_in_water_um2_per_um3": {"400 to 700 nm": 15, "700 to 1350 nm": 5.3}, "mean_interband_ε2_from_800_to_2500_nm": 37}, "ground_state": {"method": "r²SCAN", "program": "dft", "energy_above_hull_meV_per_atom": 39, "magnetic_order": "none"}, "notes_on_the_results": {"notes": ["The free electrons' plasma energy is 2.83 eV (3.6 along b, 2.6 at 49° from a and 2.1 at 25° from c). The plasmon is given for light polarised in the direction in which the crystal conducts best. With the transitions between bands, the lowest plasmon lies at 12.44 eV, where that polarisation's ε₁ rises through zero and ε₂, with the free electrons' part, is 0.90.", "For light polarised in the direction in which the crystal conducts best, the ε₂ of the transitions between bands is already over 1 at 0.3 eV, the lowest energy that is looked at, so no onset is given. A clear window, in which it stays under 1 just above the plasmon, is looked for only where the plasmon lies under 5 eV.", "At 633 nm, by axis, ε is −1.7 + 18i along b, 2.6 + 17i perpendicular to the ab plane and 5.1 + 25i along a. Depending on the polarisation, the reflectance runs from 48 to 55%, a contrast of 8 points by the unrounded values.", "The absorption of a small sphere of it in water has no strong, clear peak between 0.5 and 5 eV, but rises to 72 μm² per μm³ by 5 eV. The sphere's plasmon needs ε₁ near −3.5 and a small ε₂.", "From 0.3 eV, the lowest energy that is looked at, to 3.02 eV, ε₁ is negative for one polarisation and positive for another. But to count as hyperbolic it has to be larger in size than ε₂ in both, and no such range is 0.05 eV wide. Within that stretch it comes nearest at 1.00 eV, where ε is −18 + 32i along b and 21 + 34i at 26° from a."]}, "run_times": {"this_property": ["r²SCAN single point with independent-particle optics (7 atoms, 432 k-points, 216-point k-mesh for the optics, 121 bands, k·p interpolation between the k-points): 97 s on 4 vCPUs (AMD EPYC)."]}}